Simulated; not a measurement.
{"formula": "ZnInGaO4", "space_group": "R3m", "property": "a dopant's or impurity's charge states, levels and formation energy", "of": {"defect": "Pt on In's site"}, "series": ["Guests on In's site in ZnInGaO4 (R3m)", "Pt on In's site in different crystals"], "results": {"r²SCAN": {"method": {"name": "r²SCAN supercell at one k-point, searched from several starting structures in PBEsol, corrected for its size, and set against HSE06's band edges, with the energies of the states that are stable or nearly so from a larger supercell of 175 atoms", "program": "VASP 6.6.1 for the supercells and the alignment of the band edges, and our DFT code for the host's permittivities, gap in HSE06 and competing phases, with our own scripts for the search, the relaxations and the size correction", "known_error": "As it's run here, against 33 measured levels of 4d and 5d metals on a site (21 in Si or Ge), this method was 0.18 eV off on average, or 14% of the gap (35% at worst), and mostly too high, where guessing mid-gap is 26% off. Any that it didn't find in the gap (5) count as at its edge. That passed our mark. The tests of the method as it's run here weren't blind: the calculation, and our rules for which values count, were refined after results on those cases had been seen, though nothing was fitted to them. Formation energies were checked only for 8 interstitial 3d metals in Si, and were 0.43 eV (16%) from measured ones on average, and mostly too low.", "formation_energies": "They are VASP's, all lowered by 0.06 eV, which is our DFT code's difference from it on single points at a charge of +1, each with its own elements. That is because VASP's PAW files here are lighter."}, "values": {"host_band_gap_in_HSE06_eV": 3.03, "stable_charges": [1, 0], "further_charges_may_be_stable": true, "transition_levels": [{"charges": "+1/0", "rests_on": "the carrier's orbital in the distorted cell without it, which avoids self-interaction", "above_valence_band_eV": 2.65, "below_conduction_band_eV": 0.37, "kind": "electron localised at the defect"}], "formation_energy_with_fermi_level_at_valence_band_top_eV": {"+1": -1.7, "0": 0.96, "-1": 4.87}, "formation_energy_with_fermi_level_in_mid_gap_eV": -0.18, "growth_for_these_energies": {"favours_the_defect": "most", "chemical_potentials_from_elements_at_0_K_eV": {"Pt": 0.0, "In": -2.76}, "in_equilibrium_with": ["the phases into which the crystal would decompose, in its place", "elemental Pt", "solid Pt₂In₂O₇ from the Materials Project", "solid In₂O₃ from the Materials Project"]}, "unpaired_electrons": {"+1": 0, "0": 1}, "capture_of_a_carrier": {"charge_before": 0, "captures": "hole", "zero_phonon_line_eV": 2.65, "relaxation_energy_eV": 1.27, "mean_phonon_energy_meV": 48, "huang_rhys_factor": 26.3, "classical_barrier_to_nonradiative_capture_eV": 0.38, "emission_peak_if_radiative_eV": 1.38, "emission_width_at_300_K_eV": 0.68}}, "bader_charges": {"method": "Bader's partition of r²SCAN's density in our DFT code, on VASP's structures and spins, in units of e. They are usually much smaller than formal charges.", "by_the_cell's_charge": {"+1": {"guest": 1.61, "atom_that_it_replaces": 1.96, "nearest_neighbours": [{"element": "O", "count": 6, "mean_charge": -1.15, "in_the_perfect_crystal": -1.31}]}}}, "second_code": {"method": "Our DFT code repeated the stable states in r²SCAN as single points on VASP's structures and spins, with its own PAW files and its own energies of the elements. It then searched each for a lower electronic state, with the spin free and the atoms held. The structures, the band edges, any change in a larger supercell and any hydrogen-like estimate are taken from the first calculation, so those aren't checked. For a localised carrier only the closed shell at its structure was repeated, since its energy is taken from that.", "levels_above_valence_band": {"(+1/0)": {"VASP_eV": 2.65, "dft_eV": 2.71, "difference_as_percent_of_the_gap": 1.9}}, "formation_energy_from_the_elements_in_mid_gap": {"VASP_eV": 2.63, "dft_eV": 2.57, "difference_as_percent": -2.2}, "search_by_charge": {"+1": "It found no state more than 0.05 eV lower."}}}, "HSE06": {"method": {"name": "HSE06 supercell at one k-point, with the atoms relaxed from where r²SCAN left them after a search in PBEsol, and corrected for its size, with r²SCAN's changes of energy in a larger supercell of 175 atoms", "program": "Our DFT code, after the semilocal runs in VASP 6.6.1, with our own scripts for the search, the relaxations and the size correction", "known_error": "As it's run here, against 33 measured levels of 4d and 5d metals on a site (21 in Si or Ge), this method was 0.12 eV off on average, or 10% of the gap (32% at worst), and mostly too high, where guessing mid-gap is 26% off. Any that it didn't find in the gap (6) count as at its edge. That passed our mark. The tests of the method as it's run here weren't blind: the calculation, and our rules for which values count, were refined after results on those cases had been seen, though nothing was fitted to them."}, "values": {"host_band_gap_eV": 3.06, "stable_charges": [1, 0], "further_charges_may_be_stable": true, "transition_levels": [{"charges": "+1/0", "above_valence_band_eV": null, "below_conduction_band_eV": null}]}}, "DD-RSH-CAM": {"method": {"name": "DD-RSH-CAM supercell at one k-point, with the atoms relaxed from where r²SCAN left them after a search in PBEsol, and corrected for its size, with r²SCAN's changes of energy in a larger supercell of 175 atoms", "program": "Our DFT code, after the semilocal runs in VASP 6.6.1, with our own scripts for the search, the relaxations and the size correction", "known_error": "As it's run here, against 31 measured levels of 4d and 5d metals on a site (21 in Si or Ge), this method was 0.17 eV off on average, or 13% of the gap (32% at worst), and mostly too high, where guessing mid-gap is 25% off. Any that it didn't find in the gap (6) count as at its edge. That passed our mark. It gave no value for 2 more. The tests of the method as it's run here weren't blind: the calculation, and our rules for which values count, were refined after results on those cases had been seen, though nothing was fitted to them."}, "values": {"host_band_gap_eV": 4.49, "stable_charges": null, "transition_levels": [{"charges": "+1/0", "above_valence_band_eV": null, "below_conduction_band_eV": null}, {"charges": "0/-1", "above_valence_band_eV": null, "below_conduction_band_eV": null}]}}}, "agreement": "The functionals r²SCAN and HSE06 agree that this defect can turn positive (a donor level), and that it is stable at a charge of +1 and 0. A level counts here however deep it is, and needn't dope the crystal. Further charges may be stable in each. The defect has no settled list of charges in DD-RSH-CAM. No level has a value in two of them. Levels that aren't settled in HSE06 and DD-RSH-CAM are left out of this comparison, and may differ more. These results aren't independent: the hybrids start from r²SCAN's structures and spins, or from each other's, and try no other charge, and r²SCAN takes HSE06's band edges.", "formation_energy_from_the_elements_in_mid_gap": {"about": "The guest comes from its element at 0 K, and any atom that it replaces returns to its own, so no compound limits their chemical potentials. The Fermi level is in the middle of HSE06's gap, and each method has its own lowest charge there. The elements have r²SCAN's structures and magnetic orders in each method, but for weak moments and moves worth under 0.05 eV, and any change that r²SCAN found in a larger supercell is added in each. Unless it's noted otherwise, the r²SCAN and rev-vdW-DF2 values are VASP's, shifted by our DFT code's difference from it on single points in r²SCAN. The HSE06 value comes from the same code and supercells as its levels, with no dispersion forces. The rev-vdW-DF2 value comes from single points in VASP on r²SCAN's structures and spins, at each charge within 0.5 eV of the lowest in r²SCAN. HSE06's and rev-vdW-DF2's formation energies haven't been checked against measurements. HSE06's value rests on elemental Pt, and a hybrid is poorly suited to a metal with partly filled d bands.", "r²SCAN": {"program": "VASP, shifted towards our DFT code", "charge": 1, "energy_eV": 2.57}, "HSE06": {"program": "our DFT code", "charge": 1, "energy_eV": 2.25, "by_charge_with_fermi_level_at_valence_band_top_eV": {"+1": 0.72}}, "rev-vdW-DF2": {"program": "VASP, shifted towards our DFT code", "charge": 1, "energy_eV": 2.13}, "agreement": {"on_the_sign": "they agree", "spread_eV": 0.44, "spread_as_percent_of_the_mean_size": 19}}, "explaining_quantities": {"about": "These are for the first supercell, and the charges that came out stable, except those whose energy is only an estimate. Each functional relaxes from the last one's structure, and stops once it's predicted to gain under 8 meV more (16 in r²SCAN, after its first step), so distances may be a few hundredths of an Å off its own minimum, or still the last one's. One k-point can split bonds that should be equal, by as much as 6% for a soft centre in a narrow gap, and so a splitting of that size doesn't show a real distortion. A guest's move off its site may be false too. Orbitals are Kohn–Sham ones at the supercell's one k-point, which misses the band edges, and count from that functional's own valence-band top with no correction for the cell's charge, so they aren't transition levels. The nearest atoms needn't all be bonded.", "host_band_edges_on_r²SCAN's_structure_with_the_mean_potentials_aligned": {"r²SCAN": {"valence_band_top_eV": 0.0, "conduction_band_bottom_eV": 1.76}, "HSE06": {"valence_band_top_eV": -0.96, "conduction_band_bottom_eV": 2.07}}, "host_static_permittivity_in_r²SCAN_principal_values": [9.4, 9.4, 13.0], "r²SCAN": {"moments_and_shares": "within VASP's atomic spheres", "nearest_atoms_of_the_replaced_atom_Å": {"O": [2.18, 2.19, 2.19, 2.19, 2.19, 2.19]}, "by_charge": {"+1": {"nearest_atoms_Å": {"O": [2.05, 2.05, 2.05, 2.06, 2.06, 2.06]}, "guest_off_its_site_Å": 0.01, "largest_move_of_a_host_atom_Å": 0.14, "the_cell's_moment_μB": 0, "highest_filled_orbital": {"eV": -0.15, "percent_on_the_guest": 4}, "lowest_empty_orbital": {"eV": 2.67, "percent_on_the_guest": 9}}, "0": {"nearest_atoms_Å": {"O": [2.07, 2.07, 2.07, 2.08, 2.3, 2.31]}, "guest_off_its_site_Å": 0.01, "largest_move_of_a_host_atom_Å": 0.13, "percent_of_the_trapped_carrier_on_the_guest": 54}}}, "HSE06": {"moments_and_shares": "Hirshfeld's and Voronoi's, in our DFT code", "nearest_atoms_of_the_replaced_atom_Å": {"O": [2.18, 2.18, 2.18, 2.18, 2.19, 2.19]}, "by_charge": {"+1": {"nearest_atoms_Å": {"O": [2.02, 2.02, 2.02, 2.03, 2.03, 2.04]}, "guest_off_its_site_Å": 0.02, "largest_move_of_a_host_atom_Å": 0.16, "the_cell's_moment_μB": 0, "highest_filled_orbital": {"eV": -0.05, "percent_on_the_guest": 22}, "lowest_empty_orbital": {"eV": 4.0, "percent_on_the_guest": 1}}}}, "DD-RSH-CAM": {"moments_and_shares": "Hirshfeld's and Voronoi's, in our DFT code", "nearest_atoms_of_the_replaced_atom_Å": {"O": [2.18, 2.18, 2.18, 2.18, 2.19, 2.19]}, "by_charge": {"+3": {"is_settled": false, "nearest_atoms_Å": {"O": [1.98, 1.98, 2.0, 2.0, 2.01, 2.03]}, "guest_off_its_site_Å": 0.05, "largest_move_of_a_host_atom_Å": 1.04, "the_cell's_moment_μB": 0, "highest_filled_orbital": {"eV": 0.05, "percent_on_the_guest": 18}, "lowest_empty_orbital": {"eV": 5.24, "percent_on_the_guest": 2}}, "+1": {"is_settled": false, "nearest_atoms_Å": {"O": [2.03, 2.03, 2.03, 2.03, 2.03, 2.03]}, "guest_off_its_site_Å": 0.0, "largest_move_of_a_host_atom_Å": 0.16, "the_cell's_moment_μB": 0, "highest_filled_orbital": {"eV": 0.04, "percent_on_the_guest": 18}, "lowest_empty_orbital": {"eV": 5.49, "percent_on_the_guest": 1}}, "0": {"is_settled": false, "nearest_atoms_Å": {"O": [2.06, 2.06, 2.06, 2.06, 2.33, 2.33]}, "guest_off_its_site_Å": 0.02, "largest_move_of_a_host_atom_Å": 0.16, "the_cell's_moment_μB": 1, "moment_on_the_guest_μB": 0.67, "highest_filled_orbital": {"eV": 1.86, "percent_on_the_guest": 43}, "lowest_empty_orbital": {"eV": 5.55, "percent_on_the_guest": 1}}, "-1": {"is_settled": false, "nearest_atoms_Å": {"O": [2.07, 2.07, 2.07, 2.07, 2.73, 2.82]}, "guest_off_its_site_Å": 0.01, "largest_move_of_a_host_atom_Å": 0.65, "the_cell's_moment_μB": 0, "highest_filled_orbital": {"eV": 2.31, "percent_on_the_guest": 62}, "lowest_empty_orbital": {"eV": 5.63, "percent_on_the_guest": 2}}}}}, "structure": {"host": {"relaxed_in": "r²SCAN", "relaxed_by": "our DFT code", "cell": {"a": 3.311, "c": 25.765}, "sites": [["Zn", "3a", 0, 0, 0], ["In", "3a", 0, 0, 0.2157], ["Ga", "3a", 0, 0, 0.4317], ["O", "3a", 0, 0, 0.0977], ["O", "3a", 0, 0, 0.3553], ["O", "3a", 0, 0, 0.5074], ["O", "3a", 0, 0, 0.9235]], "starting_structure": "a calculated one from the Materials Project"}, "defect_in_r²SCAN": {"supercell_vectors_Å": [[-4.966, -8.601, 0.0], [4.966, -8.601, 0.0], [-1.655, -4.779, 8.588]], "the_16_nearest_atoms_from_the_guest_by_charge_Å": {"+1": [["O", -1.54, -0.88, -1.02], ["O", -0.01, 1.78, -1.02], ["O", 1.54, -0.89, -1.03], ["O", 0.0, -1.78, 1.02], ["O", 1.54, 0.89, 1.02], ["O", -1.55, 0.9, 1.03], ["O", -0.01, 0.0, -3.13], ["In", 1.66, -2.87, -0.01], ["In", -1.66, -2.86, -0.01], ["In", 3.31, 0.0, -0.01], ["In", 1.65, 2.87, -0.01], ["In", -1.66, 2.87, -0.01], ["In", -3.32, 0.0, -0.01], ["Zn", 0.0, -1.88, 3.02], ["Zn", 1.63, 0.94, 3.02], ["Ga", 1.64, -0.94, -3.04]], "0": [["O", 1.57, -0.88, -1.03], ["O", 0.01, 1.8, -1.03], ["O", -1.58, 0.89, 1.01], ["O", -0.02, -1.82, 1.0], ["O", -1.74, -1.01, -1.12], ["O", 1.76, 1.01, 1.1], ["O", -0.03, -0.02, -3.11], ["In", -1.65, 2.85, -0.02], ["In", 1.65, -2.86, -0.02], ["In", 1.66, 2.86, 0.01], ["In", 3.31, 0.01, 0.02], ["In", -3.31, -0.02, -0.04], ["In", -1.67, -2.86, -0.03], ["Zn", -0.01, -1.9, 2.99], ["Zn", -1.64, 0.93, 3.0], ["Ga", 1.62, -0.94, -3.02]]}}}, "notes": {"on all the methods": ["Charges from +3 to −1 were calculated, in a supercell of 63 atoms whose images lie 9.9 Å apart. There, at one mean-value k-point, away from Γ, VASP relaxed 31 defect structures with PBEsol, and then, with r²SCAN, the best at each charge that the defect held. A relaxation stops, often at its first step in the second functional, once it is predicted to gain under 4 meV more in the first or 8 meV in the second (16 after its first step), and that gain is counted. One that runs out of steps may have up to 50 meV left. The size correction (after Kumagai and Oba) uses a static permittivity of 9.4 to 13.0 by axis. Of the structures in PBEsol, 4 began from random distortions, at a charge of +1. Where PBEsol left other forms near the best there, the lowest few were relaxed in r²SCAN too. Last, two in PBEsol began from the best structure of a nearby charge. That stage found no clearly lower state that is counted.", "Only the nearest neighbours are listed, so longer bonds may be left out.", "Every value leaves out spin–orbit coupling, which in r²SCAN narrows the host's gap by 0.02 eV (1%). It is strong in the 5d shell of Pt, so any level or spin that involves that shell is less sure.", "The host was relaxed with its symmetry kept. On a coarser k-mesh that both codes took, VASP's gap with the supercell's PAW files differs from our DFT code's in HSE06 by −0.051 eV (−1.7%), and in DD-RSH-CAM by −0.065 eV (−1.5%). The conduction-band bottom is set by our DFT code's gap, so depths below it from VASP's cells would change by as much against VASP's own.", "DD-RSH-CAM's share of exact exchange comes from the electronic permittivity in r²SCAN, and wasn't made self-consistent. Fitted to the screening in the random-phase approximation on r²SCAN's bands, its inverse range is 1.45 Å⁻¹.", "The search can still miss a lower structure. In 91 settled defects of a random sample, twelve further random starting structures at each charge that they held lowered the least energy at some Fermi level by over 0.1 eV in 11, in r²SCAN's first supercell. The median of those falls was 0.4 eV (17% of the gap), and the largest 1.9 eV. Counting unstable charges too, 27 of 424 states fell by over 0.1 eV. This record's values include no such further random structures.", "To scale any error here, 0.1 eV is 3.3% of this crystal's gap in HSE06. The tests and other runs of ours that the methods' notes cite mostly used earlier builds of the programs."], "on r²SCAN": ["Aligned by the mean electrostatic potential, HSE06's valence-band top lies 0.96 eV below r²SCAN's, and its conduction-band bottom 0.32 eV above r²SCAN's, whose gap is 1.76 eV with the supercell's settings. Unless it is said below, a deep level stays put while those edges move, so its depth changes by that edge's shift.", "With r²SCAN, VASP also relaxed the states that are stable or nearly so in a larger supercell, of 175 atoms whose images lie 12.8 Å apart, and corrected them likewise. That changed their energies by −0.04 eV at +1 and 0.00 eV at 0 with the electron trapped. The results include those changes, while the structures and the relaxation that follows a capture are the first cell's. Any other charge takes the change of the nearest one that was repeated without a trapped carrier. Counting from the valence-band top, the first cell alone gave (+1/0) at 2.61 eV.", "At the level (+1/0) the electron is localised on a single Pt (one with 6 O neighbours). Its energy is taken from the orbital that it fills, in the distorted cell with that orbital empty, since r²SCAN would spread it out, and moves with the conduction-band bottom from r²SCAN to HSE06. It isn't known whether the defect can turn negative, since no starting structure put a second electron into the first one's distortion.", "At a charge of +1, it has 6 O at 2.05 Å, where In had 6 O at 2.19 Å. At a charge of 0 the defect has the localised electron. 54% of its orbital is on one Pt, with 30% in all on two O nearby. The Pt's 6 bonds to O, of 2.05 Å, lengthen by between 0.01 and 0.25 Å.", "These energies put the crystal 22 meV per atom above its competing phases of other formulas, which is within the functional's error, so it is taken as level with them, which narrows the chemical potentials' range or fixes them.", "At a charge of 0 the defect can capture a hole from the valence-band top, which frees 2.65 eV. The atoms then move, by 2.1 amu^½ Å in mass-weighted distance, and give 1.27 eV to phonons, so the emission peaks at 1.38 eV. Of that relaxation, 0.31 eV is the correction for the cell's size, mostly for the ions' polarisation beyond it. The motion and its forces are only those within the cell. By the forces that set off that motion, the phonons' mean energy is 48 meV, and so the Huang–Rhys factor is 26. That makes the band 0.58 eV wide at half its height in the cold, and 0.68 eV at 300 K. The two states' parabolas cross 0.38 eV up, which is the classical barrier to capture without light. Any error in HSE06's gap passes into these energies. Stiff modes rule the phonons' mean energy, so the Huang–Rhys factor is a lower bound. This isn't the light of a transition within Pt's own d or f shells, which wasn't calculated. The hole is taken from its band's edge, though by this method it first traps itself in this crystal, by perhaps 0.25 eV, which would lower the zero-phonon line by as much. In our tests of an earlier version of this method in GaN, emission peaks were 0.15 to 0.9 eV too low, or 4 to 26% of its gap.", "Where Pt has a partly filled d or f shell, its levels are less sure, since r²SCAN misplaces such a shell.", "With the Fermi level at the valence-band top, the formation energy is 0.66 eV at a charge of +3. By these runs that charge is never stable, and in a larger cell the defect may not keep it.", "O₂ is taken as no richer than at 1000 K and 1 bar, and all else is at 0 K. With the Fermi level less than 1.70 eV above the valence-band top its energy is below zero, so it would form until it had pushed the Fermi level back.", "HSE06 often makes so wide a gap too narrow, by a few tenths of an eV or, in the widest, by over 2 eV, so levels may lie further from one edge or both than is given, and one just inside the true gap may be missed. The edges' error also passes into the formation energies of charged states, and of those with a shallow or localised carrier.", "The chemical potentials rest on energies at 0 K in r²SCAN, by our DFT code, of the elements, the host and any competing phases, each relaxed within its symmetry and searched for lower magnetic states in small cells. Those phases were picked from lists of known and predicted crystals by earlier calculations and learned potentials' estimates, so one may have been missed. Unmeasured cells that seem to be only the host with a little of the guest weren't counted.", "The potentials depend on a compound of which our lists have no measured structure. If it isn't really so stable, the defect would usually cost less."], "on HSE06": ["Our DFT code then relaxed the perfect cell and four of the defect's structures in HSE06, on the same lattice. The perfect cell's atoms moved by up to 0.01 Å, which gained 0.02 eV, and the defect's structures were given the same moves beforehand. The valence-band top and the gap of 3.06 eV are HSE06's by our DFT code for the crystal's own cell, whose atoms were relaxed likewise, but on a k-mesh and with its symmetry kept. That widened the gap by 0.03 eV.", "At each structure's end our DFT code searched for a lower electronic state, with the net spin free. The atoms were held in that search, so it can miss a state that is lower only once they have moved. For the states that count it found none more than 0.03 eV lower.", "With r²SCAN, VASP also relaxed the states that are stable or nearly so in a larger supercell, of 175 atoms whose images lie 12.8 Å apart, and corrected them likewise. That changed their energies by −0.04 eV at +1 and 0.00 eV at 0. HSE06 wasn't run in that cell, and its energies at those charges are given the same changes. Any other charge takes the change of the nearest one that was repeated without a trapped carrier. Where its own electron is spread and not trapped, that state takes the change of the one without it.", "As the Fermi level rises through the gap, the defect's charge goes from +1 to 0. (+1/0) isn't settled: at a charge of 0, the study in r²SCAN, with self-interaction taken out, traps its electron, and the hybrid binds it less than that study does, and by under 0.6 eV if at all, starting from a structure from that study. It isn't known whether the defect can turn negative.", "Counting from the valence-band top, the study from r²SCAN's energies, in HSE06's gap of 3.03 eV on r²SCAN's structure, has (+1/0) at 2.65 eV. That study's energy at a charge of 0 isn't plain r²SCAN's, whose self-interaction tends to spread a carrier. The trapped electron's energy is taken from its orbital, as calculated in the same structure without that carrier.", "At a charge of +1, it has 6 O at 2.03 Å, where In had 6 O at 2.18 Å.", "At a charge of −1 it can rearrange, but the best such structure that was found misses being stable by 0.44 eV where it comes nearest: it has 4 O at 2.06 Å, where In had 6 O at 2.18 Å (of which 2 O are now 2.73 to 2.83 Å away).", "The defect's own relaxation in HSE06 gained 0.09 eV at +3, 0.04 eV at +1 and 0.02 eV at −1. With self-interaction taken out, the study in r²SCAN traps an electron 0.37 eV from the conduction-band bottom, at a charge of 0. Methods can differ by half an eV or more on such a carrier, even on one structure.", "Where Pt has a partly filled d or f shell, its levels are less sure, since its starting structures and spins come from semilocal functionals, and a hybrid too can misplace such a shell.", "These further numbers aren't settled. A state at a charge of 0 isn't counted, since a carrier is bound less than in r²SCAN with its self-interaction taken out. If it is counted, then by HSE06's own states, at +3, +1, 0 and −1, (+1/0) lies 0.13 eV inside the conduction band.", "No starting structure put a second electron into the first one's distortion, so a state with two may lie lower than any here, which would deepen its level or add one.", "HSE06 often makes so wide a gap too narrow, by a few tenths of an eV or, in the widest, by over 2 eV, so levels may lie further from one edge or both than is given, and one just inside the true gap may be missed."], "on DD-RSH-CAM": ["Our DFT code then relaxed the perfect cell and four of the defect's structures in DD-RSH-CAM, on the same lattice. The perfect cell's atoms moved by up to 0.02 Å, which gained 0.06 eV, and the defect's structures were given the same moves beforehand. The valence-band top and the gap of 4.49 eV are DD-RSH-CAM's by our DFT code for the crystal's own cell, whose atoms were relaxed likewise, but on a k-mesh and with its symmetry kept. That widened the gap by 0.06 eV. DD-RSH-CAM's share of exact exchange falls from 100% at short range to 24% at long range, which is the inverse of the crystal's electronic permittivity, and is half way between at 0.3 Å.", "At a charge of +3, some of the holes are in a bond between the host's own O atoms. In DD-RSH-CAM the lowest such bond that we found in the perfect crystal, calculated likewise, has its own level (+2/0) 1.17 eV above the valence-band top. The defect's state in DD-RSH-CAM lies 1.85 eV higher than it would with such holes in such bonds far away (by that bond's energy in the first supercell), so they are taken as the host's, and that method counts no charge from +3 up. Whether a charge more positive than +1 is stable isn't known.", "At each structure's end our DFT code searched for a lower electronic state, with the net spin free. The atoms were held in that search, so it can miss a state that is lower only once they have moved. For the states that count it found none more than 0.03 eV lower.", "With r²SCAN, VASP also relaxed the states that are stable or nearly so in a larger supercell, of 175 atoms whose images lie 12.8 Å apart, and corrected them likewise. That changed their energies by −0.04 eV at +1 and 0.00 eV at 0. DD-RSH-CAM wasn't run in that cell, and its energies at those charges are given the same changes. Any other charge takes the change of the nearest one that was repeated without a trapped carrier. Where its own electron is spread and not trapped, that state takes the change of the one without it.", "As the Fermi level rises through the gap, the defect's charge seems to go from +3 to +1, then 0, then −1. (+3/+1) isn't settled: at a charge of +2, no state was found that holds its electron, but with a calculated band mass of 0.23 free-electron masses that would be bound too tightly for a hydrogen-like model. Whatever that state's energy, the charges +3 and +1 cross 0.18 eV above the valence-band top and 4.30 eV below the conduction-band bottom. The charge of +1 may not be stable at all, since the state at a charge of +2 may lie lower. (+1/0) isn't settled, and came out 4.05 eV above the valence-band top and 0.43 eV below the conduction-band bottom. (0/−1) isn't settled, and came out 4.38 eV above the valence-band top and 0.10 eV below the conduction-band bottom.", "Counting from the valence-band top, the study from r²SCAN's energies, in HSE06's gap of 3.0 eV, has (+1/0) at 2.65 eV. That puts (+1/0) 0.37 eV below HSE06's conduction-band bottom. That study's energy at a charge of 0 isn't plain r²SCAN's, whose self-interaction tends to spread a carrier. The trapped electron's energy is taken from its orbital, as calculated in the same structure without that carrier.", "At a charge of +1, it has 6 O at 2.03 Å, where In had 6 O at 2.18 Å. At a charge of 0, with one unpaired electron and 66% of the atoms' spin on one Pt, it has 6 O at 2.06 to 2.33 Å, where In had 6 O at 2.18 Å. At a charge of +3, it has 6 O at 1.98 to 2.03 Å, where In had 6 O at 2.18 Å, and 2 O atoms have moved 1.0 Å off their sites, and two O have formed a bond of 1.42 Å. At a charge of −1, it has 4 O at 2.07 Å, where In had 6 O at 2.18 Å (of which 2 O are now 2.73 to 2.82 Å away).", "The defect's own relaxation in DD-RSH-CAM gained 0.19 eV at +3, 0.04 eV at +1, 0.02 eV at 0 and 0.02 eV at −1. With self-interaction taken out, the study in r²SCAN traps an electron 0.37 eV from the conduction-band bottom, at a charge of 0. Methods can differ by half an eV or more on such a carrier, even on one structure.", "The following capture's numbers are only for information, and aren't settled, since its level isn't. At a charge of 0 the defect can capture a hole from the valence-band top, which frees 4.05 eV. The atoms then move, by 2.3 amu^½ Å in mass-weighted distance, and give 1.76 eV to phonons, so the emission peaks at 2.30 eV. Of that relaxation, 0.34 eV is the correction for the cell's size, mostly for the ions' polarisation beyond it. The motion and its forces are only those within the cell. By the forces that set off that motion, the phonons' mean energy is 51 meV, and so the Huang–Rhys factor is 35. That makes the band 0.70 eV wide at half its height in the cold, and 0.81 eV at 300 K. The two states' parabolas cross 0.75 eV up, which is the classical barrier to capture without light. Any error in DD-RSH-CAM's gap passes into these energies.", "Where Pt has a partly filled d or f shell, its levels are less sure, since its starting structures and spins come from semilocal functionals, and a hybrid too can misplace such a shell.", "No starting structure put a second electron into the first one's distortion, so a state with two may lie lower than any here, which would deepen its level or add one.", "In our tests on oxides of Zn, Cd or main-group metals, DD-RSH-CAM's gap was usually wider than the measured one, in nine of them by 0.7 eV on average. So this gap may be too wide, and levels may lie nearer one edge or both than is given.", "No charge more positive than +3 was calculated, though it may reach one, so a level may be missing, and the formation energy too high."]}, "run_times": ["HSE06 single point, with a search for lower states, in our DFT code (63 atoms): 171 s on 8 vCPUs (AMD EPYC).", "HSE06 relaxation, with a search for lower states, in our DFT code (63 atoms): 124 s on 8 vCPUs (AMD EPYC).", "HSE06 band edges of the host in our DFT code (7 atoms): 11 s on 16 vCPUs (AMD EPYC).", "HSE06 relaxation of the host's own cell in our DFT code (7 atoms): 36 s on 8 vCPUs (AMD EPYC).", "HSE06 band edges of the host in our DFT code (7 atoms): 19 s on 8 vCPUs (AMD EPYC).", "HSE06 relaxation, with a search for lower states, in our DFT code, 3 runs (63 atoms): 17 to 23 s each on one H200.", "HSE06 relaxation, with a search for lower states, in our DFT code (63 atoms): 26 s on one H100.", "DD-RSH-CAM single point, with a search for lower states, in our DFT code (63 atoms): 296 s on 8 vCPUs (AMD EPYC).", "DD-RSH-CAM relaxation, with a search for lower states, in our DFT code (63 atoms): 214 s on 8 vCPUs (AMD EPYC).", "DD-RSH-CAM band edges of the host in our DFT code (7 atoms): 19 s on 16 vCPUs (AMD EPYC).", "DD-RSH-CAM relaxation of the host's own cell in our DFT code (7 atoms): 60 s on 8 vCPUs (AMD EPYC).", "DD-RSH-CAM band edges of the host in our DFT code (7 atoms): 63 s on 8 vCPUs (Intel Xeon).", "DD-RSH-CAM relaxation, with a search for lower states, in our DFT code, 4 runs (63 atoms): 28 to 49 s each on one H200.", "DD-RSH-CAM single point, with a search for lower states, in our DFT code (63 atoms): 24 s on one H100.", "HSE06 single point of a reference in our DFT code, 2 runs (1 atoms): 17 to 26 s each on 8 vCPUs (AMD EPYC).", "r²SCAN single point, with a search for lower states, in our DFT code, 3 runs (63 atoms): 32 to 79 s each on 8 vCPUs (AMD EPYC).", "r²SCAN single point of a reference in our DFT code, 2 runs (1 atoms): 3 to 4 s each on 8 vCPUs (AMD EPYC)."]}